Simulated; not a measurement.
{"formula": "ScO", "space_group": "P6_3/mmc", "property": "electric field gradients and quadrupole couplings", "method": {"name": "r²SCAN", "program": "dft", "known_error": "In our tests on 74 crystals, 83 quadrupole couplings of various elements lay typically 10% from the measured ones, and within 25% four times in five, though small ones can be far off."}, "notes": ["The gradients are for atoms at rest. Vzz is the tensor's principal value of largest size. A coupling is the size of eQVzz/h, for the isotope's tabulated quadrupole moment Q (Stone, IAEA, INDC(NDS)-0833, 2021)."], "caution": "Some of these results are doubtful; see the notes after them.", "structure": {"cell": {"a": 3.097, "c": 5.323}, "sites": [["Sc", "2c", "1/3", "2/3", 0.25], ["O", "2a", 0, 0, 0]], "relaxed_in": "r²SCAN", "starting_structure": "a calculated one from the Alexandria database"}, "values": {"sites": {"Sc": {"Vzz_1e21_V_per_m2": 1.17, "asymmetry": 0.0, "Vzz_axis": "along c", "isotope": "45Sc", "quadrupole_coupling_size_MHz": 6.24, "highest_NQR_line_MHz": 1.34}, "O": {"Vzz_1e21_V_per_m2": -2.84, "asymmetry": 0.0, "isotope": "17O", "quadrupole_coupling_size_MHz": 1.76, "highest_NQR_line_MHz": 0.527}}}, "ground_state": {"method": "r²SCAN", "program": "dft", "energy_above_hull_meV_per_atom": 83, "magnetic_order": "none"}, "notes_on_the_results": {"notes": ["At O, a coarser mesh of k-points may change the gradient by up to a quarter, or by 0.04 × 10²¹ V/m² where it is small."]}, "run_times": {"this_property": ["r²SCAN single point with electric field gradients (4 atoms, 27,216 k-points): 7 s on 16 vCPUs (AMD EPYC).", "r²SCAN single point with electric field gradients (4 atoms, 10,816 k-points): 12 s on 4 vCPUs (AMD EPYC).", "Together these used 2.7 vCPU-minutes."]}}